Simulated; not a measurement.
{"material": "amorphous Hf₅₁La₃₇Zr₁₂ oxynitride with 46% N", "family": "amorphous high-κ oxides", "design": {"base": "Hf", "second": "Zr", "second_percent": 12, "third": "La", "third_percent": 37, "fourth": null, "fourth_percent": 0, "nitrogen": 46}, "nominal_atomic_percent": {"Hf": 20.6, "La": 14.95, "N": 27.42, "O": 32.19, "Zr": 4.85}, "method": "One cell of this glass, which learned potentials quenched from the melt and DFT then relaxed. One cell's values scatter about the glass's. Springs kept the hot anions from pairing. So fast a quench leaves more disorder than a real glass has, and the composition may really crystallise or unmix. VASP then calculated the cells in r²SCAN+rVV10 at one k-point, without spin. A cell counts as relaxed if no force is over 0.15 eV/Å. A learned potential proposes how the ions follow a strain or a field, and directions in which it slides are pinned. That can leave one cell's modulus a fifth too high. The moduli are Voigt's averages, an upper bound. Neighbours are counted within 1.32 times the cation's usual distance to its three nearest anions, and their means are over the cations. The mean bond length averages each kind of bond's median. The formation energy is from the elements' crystals and molecules, whose runs had their own cutoff and k-meshes, with no correction. The electrons' responses are plain r²SCAN's. The spectrum is of independent electrons on a finer mesh, with the empty bands raised by HSE06's shift. Tauc's line is fitted where α is 30,000 to 200,000 per cm, and no gap is given where it ends well below the cells' lowest transitions. The index is at 633 nm, from ε∞ in a finite field, with that spectrum's dispersion.", "check_against_measurements": {"summary": "Against measurements on dense films and bulk glasses of oxides and oxynitrides, this method's mean error, and its root-mean-square error in a change, were: density 1% low and 5% (45 cases); Young's modulus 18% low and 21% (29 cases); index 1% high and 3% (34 cases); dielectric constant κ 3% low and 37% (76 cases); Tauc gap 13% low and 23% (31 cases, and 1 with no value). Over amorphous materials of all sorts, they were 1% high and 2% for 50 bond lengths, and 1% high and 13% for 53 coordination numbers. No formation energy or thermal conductivity was compared.", "properties": {"density": {"bar": "met", "least_change_taken_as_resolved": "12%"}, "Young's modulus": {"bar": "missed, with an error in a change of 21% (23% among films), against a bar of 11% and 64% for predicting no change", "least_change_taken_as_resolved": "26%"}, "refractive index": {"bar": "missed, with an error in a change of 4.1% among films, against a bar of 3.5% and 19% for predicting no change", "least_change_taken_as_resolved": "7%"}, "dielectric constant κ": {"bar": "missed, with an error in a change of 37% (45% among films), against a bar of 15% and 90% for predicting no change", "least_change_taken_as_resolved": "57%"}, "Tauc gap": {"bar": "missed, with an error in a change of 23%, against a bar of 9% and 39% for predicting no change", "least_change_taken_as_resolved": "26%"}, "mean bond length": {"bar": "missed, with an error in a change of 2.7% among films, against a bar of 2% and 22% for predicting no change", "least_change_taken_as_resolved": "4%"}, "mean coordination number": {"bar": "missed, with an error in a change of 13% (15% among films), against a bar of 10% and 69% for predicting no change", "least_change_taken_as_resolved": "17%"}}}, "known_limit": "In the comparison with measurements, five of nine films with much La or Zr had a calculated κ of 1.6 to 1.8 times the measured one, though two of LaLuO₃ had a third too little. So a rise in κ that comes from adding either may not be real.", "atoms_in_the_cell": {"Hf": 20, "La": 15, "N": 27, "O": 32, "Zr": 5}, "density_g_per_cm3": 7.848, "youngs_modulus_gpa": 119.057, "mean_coordination": 5.9, "mean_bond_length_angstrom": 2.279, "formation_energy_ev_per_atom": -2.758, "static_dielectric_constant": 24.875, "refractive_index": 2.414, "tauc_gap_ev": 3.02, "bulk_modulus_gpa": 114.693, "shear_modulus_gpa": 44.86, "electronic_dielectric_constant": 5.454, "hse06_gap_between_levels_at_gamma_ev": 3.222, "failures": [], "structure_from_the_learned_potential": {"cubic_cell_side_angstrom": 11.422, "positions_angstrom": {"Hf": [[8.778, 0.159, 4.901], [7.723, 2.124, 2.6], [4.564, 0.322, 0.969], [6.944, 9.48, 6.052], [3.695, 4.673, 7.798], [0.699, 7.258, 8.116], [4.874, 6.915, 4.973], [5.943, 6.74, 7.928], [9.327, 0.563, 10.894], [1.194, 0.55, 0.332], [1.428, 0.134, 8.716], [3.088, 3.1, 10.912], [4.412, 6.605, 2.074], [10.955, 9.24, 10.847], [0.405, 0.295, 5.691], [9.966, 10.298, 2.326], [2.728, 2.405, 5.971], [10.058, 9.455, 7.058], [10.272, 7.994, 4.386], [5.471, 0.346, 4.184]], "La": [[7.945, 5.885, 2.536], [6.787, 9.275, 2.1], [4.59, 3.443, 2.645], [6.961, 2.865, 10.175], [5.116, 0.753, 8.324], [7.454, 9.274, 10.073], [3.46, 8.922, 10.455], [6.469, 3.469, 6.003], [3.208, 9.58, 6.517], [9.536, 6.296, 10.258], [0.935, 6.13, 1.265], [2.26, 9.532, 2.894], [1.693, 6.11, 4.903], [10.219, 3.527, 4.636], [0.323, 3.506, 8.858]], "N": [[10.83, 5.707, 8.237], [11.086, 7.673, 6.37], [10.406, 10.176, 4.732], [7.295, 7.497, 0.414], [5.152, 5.162, 0.887], [4.198, 2.753, 7.399], [7.017, 10.328, 4.277], [5.862, 1.334, 2.23], [7.895, 6.632, 8.331], [7.109, 2.247, 7.89], [3.688, 5.569, 3.623], [1.839, 1.76, 10.196], [9.168, 10.08, 0.401], [9.139, 0.627, 2.899], [5.407, 8.225, 6.575], [5.971, 7.286, 3.272], [8.327, 10.704, 6.979], [9.737, 2.366, 9.72], [5.152, 5.47, 6.43], [9.975, 1.459, 6.003], [11.132, 4.745, 11.145], [3.233, 10.602, 8.727], [1.396, 1.48, 7.177], [11.376, 1.943, 1.273], [11.375, 11.19, 10.291], [7.841, 0.194, 9.651], [0.44, 10.349, 7.303]], "O": [[0.378, 10.246, 1.498], [9.22, 3.716, 2.416], [2.573, 4.414, 9.508], [4.268, 2.049, 4.606], [5.358, 5.057, 9.14], [0.605, 4.575, 3.222], [9.611, 6.056, 4.406], [7.201, 1.584, 4.643], [2.089, 10.845, 4.854], [1.122, 2.074, 4.397], [8.565, 8.15, 5.927], [5.137, 11.079, 6.187], [8.223, 1.944, 0.582], [9.028, 8.524, 2.849], [2.81, 10.646, 0.535], [9.945, 8.736, 9.105], [2.115, 4.244, 6.38], [4.765, 1.871, 10.847], [8.752, 4.357, 6.232], [7.993, 4.724, 11.231], [5.418, 7.698, 9.691], [4.494, 10.565, 2.8], [3.165, 8.022, 4.72], [0.57, 7.664, 3.382], [2.963, 7.748, 1.247], [2.867, 1.611, 1.589], [5.566, 10.246, 0.055], [1.164, 8.217, 9.902], [10.719, 7.528, 0.484], [2.469, 6.709, 7.455], [2.397, 4.079, 1.143], [6.776, 3.934, 3.371]], "Zr": [[9.285, 6.214, 6.816], [6.279, 6.046, 10.892], [9.968, 3.34, 0.46], [1.311, 2.804, 2.461], [8.796, 1.246, 7.952]]}}, "structure_relaxed_by_dft": {"cubic_cell_side_angstrom": 11.399, "positions_angstrom": {"Hf": [[8.755, 0.188, 4.874], [7.69, 2.153, 2.564], [4.536, 0.321, 0.962], [6.949, 9.452, 6.025], [3.681, 4.671, 7.784], [0.71, 7.229, 8.124], [4.862, 6.908, 4.971], [5.941, 6.717, 7.918], [9.258, 0.533, 10.905], [1.182, 0.558, 0.344], [1.412, 0.128, 8.712], [3.086, 3.122, 10.884], [4.424, 6.621, 2.077], [10.936, 9.216, 10.888], [0.407, 0.28, 5.676], [9.954, 10.283, 2.362], [2.714, 2.387, 5.975], [10.022, 9.401, 7.143], [10.268, 8.008, 4.394], [5.454, 0.352, 4.166]], "La": [[7.959, 5.915, 2.513], [6.792, 9.296, 2.098], [4.578, 3.442, 2.645], [6.933, 2.858, 10.114], [5.109, 0.724, 8.322], [7.406, 9.251, 10.042], [3.454, 8.894, 10.461], [6.433, 3.444, 5.974], [3.207, 9.526, 6.527], [9.517, 6.264, 10.228], [0.957, 6.136, 1.246], [2.239, 9.523, 2.917], [1.67, 6.1, 4.894], [10.179, 3.528, 4.579], [0.35, 3.475, 8.789]], "N": [[10.813, 5.663, 8.181], [11.104, 7.671, 6.369], [10.431, 10.202, 4.606], [7.225, 7.467, 0.442], [5.11, 5.144, 0.897], [4.18, 2.742, 7.415], [7.02, 10.323, 4.261], [5.836, 1.329, 2.225], [7.902, 6.648, 8.27], [7.112, 2.241, 7.848], [3.673, 5.568, 3.597], [1.828, 1.772, 10.177], [9.125, 10.02, 0.394], [9.068, 0.622, 2.858], [5.408, 8.201, 6.564], [5.987, 7.272, 3.29], [8.332, 10.679, 6.962], [9.726, 2.334, 9.702], [5.129, 5.45, 6.418], [9.958, 1.471, 5.992], [11.113, 4.729, 11.108], [3.229, 10.571, 8.721], [1.378, 1.484, 7.188], [11.351, 1.934, 1.311], [11.335, 11.173, 10.286], [7.81, 0.175, 9.624], [0.411, 10.337, 7.294]], "O": [[0.357, 10.193, 1.459], [9.194, 3.727, 2.367], [2.556, 4.448, 9.501], [4.283, 2.058, 4.619], [5.355, 5.017, 9.124], [0.616, 4.583, 3.214], [9.633, 6.047, 4.413], [7.192, 1.588, 4.596], [2.135, 10.845, 4.873], [1.134, 2.067, 4.411], [8.603, 8.165, 5.907], [5.157, 11.033, 6.18], [8.171, 1.959, 0.555], [9.009, 8.494, 2.857], [2.787, 10.631, 0.535], [9.952, 8.685, 9.115], [2.094, 4.224, 6.391], [4.752, 1.878, 10.848], [8.707, 4.338, 6.189], [7.956, 4.721, 11.164], [5.377, 7.666, 9.662], [4.485, 10.542, 2.789], [3.16, 8.018, 4.7], [0.585, 7.653, 3.374], [2.963, 7.749, 1.256], [2.857, 1.604, 1.591], [5.528, 10.225, 0.021], [1.164, 8.163, 9.932], [10.656, 7.476, 0.504], [2.478, 6.717, 7.432], [2.394, 4.075, 1.137], [6.764, 3.942, 3.347]], "Zr": [[9.282, 6.175, 6.771], [6.234, 6.001, 10.888], [9.967, 3.303, 0.412], [1.327, 2.806, 2.472], [8.801, 1.254, 7.925]]}}, "run_times": ["melt and quench on the learned potential PET-MAD-S 1.6 (with VASP's single points, to correct its pressure), 6 runs (99 to 104 atoms): 5,124 to 7,078 s each on 4 vCPUs (Intel Xeon).", "r²SCAN+rVV10 relaxation in VASP, 6 runs (99 to 104 atoms): 610 to 1,912 s each on 16 vCPUs (AMD EPYC, Intel Xeon).", "r²SCAN response to a field in VASP, 4 runs (99 to 104 atoms): 1,983 to 2,763 s each on 16 vCPUs (AMD EPYC, Intel Xeon).", "r²SCAN+rVV10 force constants in VASP, 4 runs (99 to 104 atoms): 779 to 1,588 s each on 16 vCPUs (AMD EPYC).", "r²SCAN+rVV10 elastic constants in VASP, 6 runs (99 to 104 atoms): 1,811 to 3,402 s each on 16 vCPUs (AMD EPYC, Intel Xeon).", "HSE06 levels in VASP, 4 runs (99 to 104 atoms): 363 to 611 s each on 16 vCPUs (AMD EPYC, Intel Xeon).", "r²SCAN optical spectrum in VASP, 4 runs (99 to 104 atoms): 866 to 1,705 s each on 16 vCPUs (AMD EPYC)."]}